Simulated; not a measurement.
{"material": "β-Ga₂O₃/β-Al₀.₇₅Ga₁.₂₅O₃ on β-Al₀.₂₅Ga₁.₇₅O₃(001)", "family": "junctions of β-Ga₂O₃'s alloys", "design": {"substrate": "beta-Al0.25Ga1.75O3", "face": "001", "first": "beta-Ga2O3", "second": "beta-Al0.75Ga1.25O3"}, "junction": "β-Ga₂O₃/β-Al₀.₇₅Ga₁.₂₅O₃ on β-Al₀.₂₅Ga₁.₇₅O₃(001)", "structure": "β-gallia", "substrate": "β-Al₀.₂₅Ga₁.₇₅O₃", "face": "(001)", "method": {"program": "dft", "version": "0.2.0 for most permittivities and relaxations of superlattices", "settings": "PAW at 520 eV. Each layer is relaxed in r²SCAN as a strained bulk crystal. Its band edges are those of a dielectric-dependent hybrid, which is PBE0 with its share of exact exchange set once to the inverse of the layer's electronic permittivity in r²SCAN. r²SCAN adds the shifts from a finer k-mesh and from spin–orbit coupling. The potentials at the atoms of an r²SCAN superlattice line up the two layers, whose middles are held while the interfaces relax, and the barriers are the mean of its two interfaces'."}, "check_against_measurements": {"summary": "The barrier for electrons was compared with 10 measured junctions of β-(Al,Ga)₂O₃ on β-Ga₂O₃ (Bhuiyan et al., 2020, 2021 and 2023; Wakabayashi et al., 2018), each a valence offset from photoemission plus measured gaps, with up to 52% Al, which was rounded to eighths. Its mean error was 0.07 eV in a value and 0.12 eV in a change between two junctions, but nine of the ten come from one laboratory and are uncertain by 0.15 to 0.2 eV, and four are on (100), which isn't offered here since its calculated value depends by up to 0.2 eV on where the alloy's cell is cut. The barrier for holes, on which the type of alignment rests, failed its check, and the face's effect, alloys with In or more Al, other substrates and the gaps are unchecked.", "properties": {"barrier for electrons": {"bar": "met", "least_change_taken_as_resolved": "0.2 eV"}}, "failed": {"barrier for holes": "an error in a change of 0.133 eV, against a bar of 0.06 and 0.125 for predicting no change"}}, "warnings": "An alloy is one small ordered cell, the interfaces are undoped, and the atoms don't vibrate. Whether a layer could be grown, or would relax its strain, separate or take another structure, is untested.", "definitions": "The barrier for electrons is the second layer's conduction edge less the first's, and that for holes is the first's valence edge less the second's. Of the four methods, the last is the result, and the only one that the check against measurements speaks of. The substrate only sets the lattice in the plane. Strain is positive under tension, against a lattice that in an alloy is interpolated linearly between calculated ones.", "barriers_from_the_first_layer_into_the_second_eV": {"r²SCAN": {"electrons": 0.59, "holes": -0.119}, "HSE06": {"electrons": 0.556, "holes": -0.103}, "dielectric-dependent hybrid": {"electrons": 0.648, "holes": 0.056}, "that hybrid with spin–orbit coupling": {"electrons": 0.648, "holes": 0.056}}, "calculated_alignment": "between straddling and staggered, as one barrier is under 0.1 eV", "layers": [{"material": "β-Ga₂O₃", "is_an_ordered_model_of_an_alloy": false, "strains_along_the_cell_vectors_in_the_plane_percent": [-0.46, -0.53], "principal_strains_in_the_plane_percent": [-0.53, -0.46], "strain_along_the_growth_percent": 0.3, "mean_bonds_A": {"Ga–O": 1.993, "Ga–O in tetrahedra": 1.842}, "electronic_permittivity_r2scan": 3.77, "share_of_exact_exchange": 0.266, "orbitals_of_the_edges_r2scan": {"valence": {"O 2p": 0.986, "Ga 3d": 0.007}, "conduction": {"O 2s": 0.32, "O 2p": 0.009, "Ga 4s": 0.657, "Ga 4p": 0.013}}, "gap_eV": {"r²SCAN": 3.073, "HSE06": 4.221, "dielectric-dependent hybrid": 5.102, "that hybrid with spin–orbit coupling": 5.102}, "structure_before_relaxing_A": {"symbols": ["O", "O", "O", "O", "O", "O", "O", "O", "O", "O", "O", "O", "Ga", "Ga", "Ga", "Ga", "Ga", "Ga", "Ga", "Ga"], "cell": [[12.198, 0.0, 0.0], [0.0, 3.023, 0.0], [-1.390733, 0.0, 5.657787]], "positions": [[1.859689, 0.0, 0.622357], [7.958689, 1.5115, 0.622357], [5.69279, 0.0, 1.454051], [11.79179, 1.5115, 1.454051], [9.479996, 0.0, 2.472453], [3.380996, 1.5115, 2.472453], [1.327271, 0.0, 3.185334], [7.426271, 1.5115, 3.185334], [5.114478, 0.0, 4.203736], [-0.984522, 1.5115, 4.203736], [8.947578, 0.0, 5.03543], [2.848578, 1.5115, 5.03543], [7.61399, 0.0, 1.776545], [1.51499, 1.5115, 1.776545], [3.193277, 0.0, 3.881242], [9.292277, 1.5115, 3.881242], [10.81508, 0.0, 1.159846], [4.71608, 1.5115, 1.159846], [-0.007813, 0.0, 4.49794], [6.091187, 1.5115, 4.49794]]}, "structure_after_relaxing_A": {"symbols": ["O", "O", "O", "O", "O", "O", "O", "O", "O", "O", "O", "O", "Ga", "Ga", "Ga", "Ga", "Ga", "Ga", "Ga", "Ga"], "cell": [[12.198, 0.0, 0.0], [0.0, 3.023, 0.0], [-1.383709, 0.0, 5.658251]], "positions": [[1.865232, 0.0, 0.620573], [7.964232, 1.5115, 0.620573], [5.696855, 0.0, 1.444126], [11.795855, 1.5115, 1.444126], [9.482894, 0.0, 2.473753], [3.383894, 1.5115, 2.473753], [1.331397, 0.0, 3.184498], [7.430397, 1.5115, 3.184498], [5.117436, 0.0, 4.214125], [-0.981564, 1.5115, 4.214125], [8.949059, 0.0, 5.037678], [2.850059, 1.5115, 5.037678], [7.598439, 0.0, 1.782496], [1.499439, 1.5115, 1.782496], [3.215851, 0.0, 3.875755], [9.314851, 1.5115, 3.875755], [10.798772, 0.0, 1.152471], [4.699772, 1.5115, 1.152471], [0.015518, 0.0, 4.50578], [6.114518, 1.5115, 4.50578]]}}, {"material": "β-Al₀.₇₅Ga₁.₂₅O₃", "is_an_ordered_model_of_an_alloy": true, "strains_along_the_cell_vectors_in_the_plane_percent": [0.93, 1.07], "principal_strains_in_the_plane_percent": [0.93, 1.07], "strain_along_the_growth_percent": -0.66, "mean_bonds_A": {"Al–O": 1.946, "Ga–O": 1.997, "Ga–O in tetrahedra": 1.848}, "electronic_permittivity_r2scan": 3.46, "share_of_exact_exchange": 0.289, "orbitals_of_the_edges_r2scan": {"valence": {"O 2p": 0.985, "Ga 3d": 0.011}, "conduction": {"O 2s": 0.307, "O 2p": 0.051, "Al 3s": 0.134, "Ga 4s": 0.498, "Ga 4p": 0.008}}, "gap_eV": {"r²SCAN": 3.544, "HSE06": 4.673, "dielectric-dependent hybrid": 5.806, "that hybrid with spin–orbit coupling": 5.806}, "structure_before_relaxing_A": {"symbols": ["O", "O", "O", "O", "O", "O", "O", "O", "O", "O", "O", "O", "Al", "Al", "Al", "Ga", "Ga", "Ga", "Ga", "Ga"], "cell": [[12.198, 0.0, 0.0], [0.0, 3.023, 0.0], [-1.370238, 0.0, 5.536874]], "positions": [[1.861944, 0.0, 0.609056], [7.960944, 1.5115, 0.609056], [5.698057, 0.0, 1.422977], [11.797057, 1.5115, 1.422977], [9.488952, 0.0, 2.419614], [3.389952, 1.5115, 2.419614], [1.33881, 0.0, 3.11726], [7.43781, 1.5115, 3.11726], [5.129705, 0.0, 4.113897], [-0.969295, 1.5115, 4.113897], [8.965818, 0.0, 4.927818], [2.866818, 1.5115, 4.927818], [7.620425, 0.0, 1.738578], [1.521425, 1.5115, 1.738578], [3.207337, 0.0, 3.798295], [9.306337, 1.5115, 3.798295], [10.819281, 0.0, 1.135059], [4.720281, 1.5115, 1.135059], [0.008481, 0.0, 4.401815], [6.107481, 1.5115, 4.401815]]}, "structure_after_relaxing_A": {"symbols": ["O", "O", "O", "O", "O", "O", "O", "O", "O", "O", "O", "O", "Al", "Al", "Al", "Ga", "Ga", "Ga", "Ga", "Ga"], "cell": [[12.198, 0.0, 0.0], [0.0, 3.023, 0.0], [-1.417355, 0.0, 5.533383]], "positions": [[1.828494, 0.0, 0.662536], [7.874535, 1.5115, 0.625588], [5.727208, 0.0, 1.426603], [11.870607, 1.5115, 1.458036], [9.417502, 0.0, 2.373179], [3.338265, 1.5115, 2.413991], [1.36869, 0.0, 3.121095], [7.391303, 1.5115, 3.083273], [5.017239, 0.0, 4.080245], [-0.999421, 1.5115, 4.10624], [8.93953, 0.0, 4.946254], [2.86525, 1.5115, 4.882761], [7.575294, 0.0, 1.727102], [1.523508, 1.5115, 1.764478], [3.182155, 0.0, 3.777063], [9.277122, 1.5115, 3.789439], [10.853462, 0.0, 1.174566], [4.714555, 1.5115, 1.133474], [0.008525, 0.0, 4.410982], [6.032626, 1.5115, 4.376923]]}}], "superlattice": {"thicknesses_A": {"β-Al₀.₇₅Ga₁.₂₅O₃": 13.8, "β-Ga₂O₃": 14.1}, "atoms_held": [1, 4, 7, 10, 13, 16, 19, 21, 23, 25, 26, 28, 31, 34, 37, 39, 41, 44, 46, 48, 51, 53, 54, 56, 58, 60, 63, 66, 69, 72, 75, 78, 80, 82, 85, 88, 91, 93, 95, 98], "structure_before_relaxing_A": {"symbols": ["O", "O", "O", "O", "O", "O", "O", "O", "O", "O", "O", "O", "O", "O", "O", "O", "O", "O", "O", "O", "O", "O", "O", "O", "O", "O", "O", "O", "O", "O", "Al", "Al", "Al", "Al", "Al", "Al", "Al", "Al", "Ga", "Ga", "Ga", "Ga", "Ga", "Ga", "Ga", "Ga", "Ga", "Ga", "Ga", "Ga", "O", "O", "O", "O", "O", "O", "O", "O", "O", "O", "O", "O", "O", "O", "O", "O", "O", "O", "O", "O", "O", "O", "O", "O", "O", "O", "O", "O", "O", "O", "Ga", "Ga", "Ga", "Ga", "Ga", "Ga", "Ga", "Ga", "Ga", "Ga", "Ga", "Ga", "Ga", "Ga", "Ga", "Ga", "Ga", "Ga", "Ga", "Ga"], "cell": [[12.198, 0.0, 0.0], [0.0, 3.023, 0.0], [5.19534, 0.0, 27.979085]], "positions": [[1.828494, 0.0, 0.662536], [12.609139, 0.0, 6.195919], [11.191784, 0.0, 11.729302], [7.874535, 1.5115, 0.625588], [6.45718, 1.5115, 6.158971], [5.039825, 1.5115, 11.692354], [5.727208, 0.0, 1.426603], [4.309853, 0.0, 6.959986], [2.892498, 0.0, 12.493369], [11.870607, 1.5115, 1.458036], [10.453252, 1.5115, 6.991419], [9.035897, 1.5115, 12.524802], [9.417502, 0.0, 2.373179], [8.000147, 0.0, 7.906562], [6.582792, 0.0, 13.439945], [3.338265, 1.5115, 2.413991], [1.92091, 1.5115, 7.947374], [12.701555, 1.5115, 13.480757], [1.36869, 0.0, 3.121095], [12.149335, 0.0, 8.654478], [7.391303, 1.5115, 3.083273], [5.973948, 1.5115, 8.616656], [5.017239, 0.0, 4.080245], [3.599884, 0.0, 9.613628], [11.198579, 1.5115, 4.10624], [9.781224, 1.5115, 9.639623], [8.93953, 0.0, 4.946254], [7.522175, 0.0, 10.479637], [2.86525, 1.5115, 4.882761], [13.645895, 1.5115, 10.416144], [7.575294, 0.0, 1.727102], [6.157939, 0.0, 7.260485], [4.740584, 0.0, 12.793868], [1.523508, 1.5115, 1.764478], [12.304153, 1.5115, 7.297861], [10.886798, 1.5115, 12.831244], [3.182155, 0.0, 3.777063], [1.7648, 0.0, 9.310446], [9.277122, 1.5115, 3.789439], [7.859767, 1.5115, 9.322822], [10.853462, 0.0, 1.174566], [9.436107, 0.0, 6.707949], [8.018752, 0.0, 12.241332], [4.714555, 1.5115, 1.133474], [3.2972, 1.5115, 6.666857], [14.077845, 1.5115, 12.20024], [12.206525, 0.0, 4.410982], [10.78917, 0.0, 9.944365], [6.032626, 1.5115, 4.376923], [4.615271, 1.5115, 9.910306], [9.82799, 0.0, 17.283156], [8.444281, 0.0, 22.941407], [3.72899, 1.5115, 17.283156], [14.543281, 1.5115, 22.941407], [13.659613, 0.0, 18.106709], [12.275904, 0.0, 23.76496], [7.560613, 1.5115, 18.106709], [6.176904, 1.5115, 23.76496], [5.247652, 0.0, 19.136336], [16.061943, 0.0, 24.794587], [11.346652, 1.5115, 19.136336], [9.962943, 1.5115, 24.794587], [10.677864, 0.0, 14.18883], [9.294155, 0.0, 19.847081], [7.910446, 0.0, 25.505332], [4.578864, 1.5115, 14.18883], [15.393155, 1.5115, 19.847081], [14.009446, 1.5115, 25.505332], [14.463903, 0.0, 15.218457], [13.080194, 0.0, 20.876708], [11.696485, 0.0, 26.534959], [8.364903, 1.5115, 15.218457], [6.981194, 1.5115, 20.876708], [5.597485, 1.5115, 26.534959], [6.097526, 0.0, 16.04201], [4.713817, 0.0, 21.700261], [15.528108, 0.0, 27.358512], [12.196526, 1.5115, 16.04201], [10.812817, 1.5115, 21.700261], [9.429108, 1.5115, 27.358512], [15.561197, 0.0, 18.445079], [14.177488, 0.0, 24.10333], [9.462197, 1.5115, 18.445079], [8.078488, 1.5115, 24.10333], [12.562318, 0.0, 14.880087], [11.178609, 0.0, 20.538338], [9.7949, 0.0, 26.196589], [6.463318, 1.5115, 14.880087], [5.079609, 1.5115, 20.538338], [15.8939, 1.5115, 26.196589], [6.56353, 0.0, 17.815054], [5.179821, 0.0, 23.473305], [12.66253, 1.5115, 17.815054], [11.278821, 1.5115, 23.473305], [9.361985, 0.0, 15.510112], [7.978276, 0.0, 21.168363], [6.594567, 0.0, 26.826614], [3.262985, 1.5115, 15.510112], [14.077276, 1.5115, 21.168363], [12.693567, 1.5115, 26.826614]]}, "structure_after_relaxing_A": {"symbols": ["O", "O", "O", "O", "O", "O", "O", "O", "O", "O", "O", "O", "O", "O", "O", "O", "O", "O", "O", "O", "O", "O", "O", "O", "O", "O", "O", "O", "O", "O", "Al", "Al", "Al", "Al", "Al", "Al", "Al", "Al", "Ga", "Ga", "Ga", "Ga", "Ga", "Ga", "Ga", "Ga", "Ga", "Ga", "Ga", "Ga", "O", "O", "O", "O", "O", "O", "O", "O", "O", "O", "O", "O", "O", "O", "O", "O", "O", "O", "O", "O", "O", "O", "O", "O", "O", "O", "O", "O", "O", "O", "Ga", "Ga", "Ga", "Ga", "Ga", "Ga", "Ga", "Ga", "Ga", "Ga", "Ga", "Ga", "Ga", "Ga", "Ga", "Ga", "Ga", "Ga", "Ga", "Ga"], "cell": [[12.198, 0.0, 0.0], [0.0, 3.023, 0.0], [5.19534, 0.0, 27.979085]], "positions": [[1.811404, 0.0, 0.651015], [12.609139, 0.0, 6.195919], [11.180332, -0.0, 11.730659], [7.893382, 1.5115, 0.635986], [6.45718, 1.5115, 6.158971], [5.04138, 1.5115, 11.700221], [5.736706, 0.0, 1.420484], [4.309853, 0.0, 6.959986], [2.898727, -0.0, 12.516265], [11.858815, 1.5115, 1.447064], [10.453252, 1.5115, 6.991419], [9.020329, 1.5115, 12.52868], [9.42228, 0.0, 2.373756], [8.000147, 0.0, 7.906562], [6.589555, -0.0, 13.459145], [3.333711, 1.5115, 2.413278], [1.92091, 1.5115, 7.947374], [12.700512, 1.5115, 13.464046], [1.364817, 0.0, 3.116112], [12.149335, 0.0, 8.654478], [7.392594, 1.5115, 3.085637], [5.973948, 1.5115, 8.616656], [5.016285, 0.0, 4.07505], [3.599884, 0.0, 9.613628], [11.20005, 1.5115, 4.108882], [9.781224, 1.5115, 9.639623], [8.93953, 0.0, 4.946254], [7.517083, -0.0, 10.479826], [2.86525, 1.5115, 4.882761], [13.652263, 1.5115, 10.419766], [7.584726, -0.0, 1.732599], [6.157939, 0.0, 7.260485], [4.749935, -0.0, 12.808409], [1.513752, 1.5115, 1.752028], [12.304153, 1.5115, 7.297861], [10.869447, 1.5115, 12.832767], [3.17683, -0.0, 3.774535], [1.7648, 0.0, 9.310446], [9.282419, 1.5115, 3.788212], [7.859767, 1.5115, 9.322822], [10.843498, 0.0, 1.150469], [9.436107, 0.0, 6.707949], [8.009709, -0.0, 12.243504], [4.719624, 1.5115, 1.148949], [3.2972, 1.5115, 6.666857], [14.09098, 1.5115, 12.202364], [12.206525, 0.0, 4.410982], [10.78821, -0.0, 9.944794], [6.032626, 1.5115, 4.376923], [4.617403, 1.5115, 9.914403], [9.826181, 0.0, 17.279491], [8.444281, 0.0, 22.941407], [3.730006, 1.5115, 17.27926], [14.543281, 1.5115, 22.941407], [13.659613, 0.0, 18.106709], [12.277917, 0.0, 23.759784], [7.560613, 1.5115, 18.106709], [6.177325, 1.5115, 23.760672], [5.247652, 0.0, 19.136336], [16.062944, 0.0, 24.794322], [11.346652, 1.5115, 19.136336], [9.960695, 1.5115, 24.791227], [10.681617, 0.0, 14.176304], [9.294155, 0.0, 19.847081], [7.910775, -0.0, 25.510432], [4.577165, 1.5115, 14.162466], [15.393155, 1.5115, 19.847081], [14.013964, 1.5115, 25.512888], [14.46265, -0.0, 15.2243], [13.080194, 0.0, 20.876708], [11.696048, 0.0, 26.515209], [8.355805, 1.5115, 15.219418], [6.981194, 1.5115, 20.876708], [5.606233, 1.5115, 26.530116], [6.089128, -0.0, 16.041217], [4.713817, 0.0, 21.700261], [15.547003, 0.0, 27.364461], [12.195096, 1.5115, 16.042299], [10.812817, 1.5115, 21.700261], [9.428085, 1.5115, 27.359412], [15.561197, 0.0, 18.445079], [14.177848, -0.0, 24.106383], [9.462197, 1.5115, 18.445079], [8.076956, 1.5115, 24.10555], [12.562113, -0.0, 14.884203], [11.178609, 0.0, 20.538338], [9.795642, 0.0, 26.193571], [6.448529, 1.5115, 14.880972], [5.079609, 1.5115, 20.538338], [15.902496, 1.5115, 26.196255], [6.562902, -0.0, 17.815897], [5.179821, 0.0, 23.473305], [12.663482, 1.5115, 17.816743], [11.278821, 1.5115, 23.473305], [9.366282, 0.0, 15.505214], [7.978276, 0.0, 21.168363], [6.60071, -0.0, 26.841642], [3.272241, 1.5115, 15.502365], [14.077276, 1.5115, 21.168363], [12.688955, 1.5115, 26.82944]]}}, "run_times": ["r²SCAN relaxation of a strained layer in the DFT code, 2 runs (20 atoms): 18 to 44 s each on 16 vCPUs (AMD EPYC).", "r²SCAN bands and permittivity of a strained layer in the DFT code, 2 runs (20 atoms): 74 to 136 s each on 16 vCPUs (AMD EPYC, Intel Xeon).", "r²SCAN, HSE06, dielectric-dependent hybrid and spin–orbit levels of a strained layer in the DFT code, 2 runs (20 atoms): 87 to 90 s each on 16 vCPUs (AMD EPYC, Intel Xeon).", "r²SCAN relaxation of the superlattice (100 atoms): 94 s on 16 vCPUs (AMD EPYC)."]}